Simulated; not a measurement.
{"formula": "C20H23N3O7", "space_group": "P1", "property": "orbital make-up of the electronic states", "method": {"name": "r²SCAN+rVV10, with Löwdin's projections of the states", "program": "our DFT code", "known_error": "In our tests on 61 crystals, our DFT code and VASP agreed within 0.05 eV on a centre and 1 point on a share nine times in ten, but another choice of orbitals often changes a share by 10 to 60% of itself, and typically moves a centre by 0.1 eV, or by 0.3 for an early metal's d and 0.7 for a metal's p."}, "notes": ["Our DFT code projects the states on free atoms' orbitals, made orthogonal by Löwdin's method, and our own script averages over energy, so counts and shares are approximate.", "A shell's centre is the mean energy of the middle 80% of its filled states, over all its element's atoms, and its marks are the means around their 10% and 90% points. Its count includes its share of the bonds, so a formally empty shell has one too.", "Energies are from the valence-band top, and states are counted down to −12 eV. A shell may have gaps between its marks, so its centre is a mean and needn't be a level. Weight in a distant band can pull a mark far out, and the centre too.", "The shares of the highest filled and the lowest empty state are means over any states that are degenerate with them. Those within 0.3 eV can differ, since a flatter band nearby can outweigh that state.", "The rest of the states lies in shells that aren't named, such as most elements' outer s, or in no orbital, as between the atoms.", "The remaining notes are on the crystal's structure and ground state.", "In a crystal of molecules, the gap in r²SCAN+rVV10 was typically 35 to 45% narrower than by G₀W₀ in our tests."], "caution": "Some of these results are doubtful; see the notes after them.", "structure": {"cell": {"a": 6.68, "b": 7.647, "c": 9.559, "alpha": 85.49, "beta": 82.17, "gamma": 72.52}, "sites": [["C", "1a", 0, 0, 0], ["C", "1a", 0.0061, 0.0704, 0.1441], ["C", "1a", 0.1441, 0.0821, 0.6253], ["C", "1a", 0.1744, 0.0434, 0.8929], ["C", "1a", 0.1826, 0.9785, 0.7486], ["C", "1a", 0.2373, 0.7911, 0.5627], ["C", "1a", 0.2409, 0.7911, 0.7109], ["C", "1a", 0.2913, 0.6294, 0.4905], ["C", "1a", 0.297, 0.624, 0.7878], ["C", "1a", 0.3202, 0.4106, 0.1238], ["C", "1a", 0.3473, 0.4657, 0.5696], ["C", "1a", 0.3496, 0.4626, 0.7164], ["C", "1a", 0.3952, 0.2672, 0.2389], ["C", "1a", 0.7065, 0.9714, 0.5889], ["C", "1a", 0.7238, 0.8742, 0.4685], ["C", "1a", 0.7607, 0.7106, 0.7307], ["C", "1a", 0.7681, 0.6844, 0.4831], ["C", "1a", 0.7691, 0.6191, 0.8739], ["C", "1a", 0.7872, 0.6012, 0.6168], ["C", "1a", 0.7925, 0.5728, 0.3572], ["H", "1a", 0.0211, 0.8529, 0.0102], ["H", "1a", 0.0976, 0.2292, 0.6082], ["H", "1a", 0.148, 0.1918, 0.8884], ["H", "1a", 0.1531, 0.0078, 0.4111], ["H", "1a", 0.2472, 0.5462, 0.1676], ["H", "1a", 0.2033, 0.378, 0.069], ["H", "1a", 0.2905, 0.6326, 0.377], ["H", "1a", 0.2633, 0.2604, 0.3185], ["H", "1a", 0.3017, 0.6209, 0.9008], ["H", "1a", 0.3249, 0.9786, 0.9353], ["H", "1a", 0.3901, 0.3372, 0.5169], ["H", "1a", 0.3943, 0.3313, 0.7742], ["H", "1a", 0.386, 0.0269, 0.187], ["H", "1a", 0.4552, 0.4191, 0.0478], ["H", "1a", 0.5134, 0.3019, 0.2906], ["H", "1a", 0.68, 0.119, 0.5808], ["H", "1a", 0.6709, 0.0844, 0.0334], ["H", "1a", 0.703, 0.9435, 0.3658], ["H", "1a", 0.7336, 0.6677, 0.0718], ["H", "1a", 0.7773, 0.2248, 0.9252], ["H", "1a", 0.7688, 0.023, 0.865], ["H", "1a", 0.8157, 0.4551, 0.634], ["H", "1a", 0.8731, 0.3199, 0.2913], ["O", "1a", 0.1468, 0.9763, 0.2164], ["O", "1a", 0.495, 0.0893, 0.1833], ["O", "1a", 0.7196, 0.734, 0.978], ["O", "1a", 0.7488, 0.6477, 0.2424], ["O", "1a", 0.8149, 0.4528, 0.8913], ["O", "1a", 0.8625, 0.3961, 0.3825], ["O", "1a", 0.8725, 0.2219, 0.1746], ["N", "1a", 0.1783, 0.9701, 0.5137], ["N", "1a", 0.7237, 0.8932, 0.718], ["N", "1a", 0.7898, 0.0892, 0.951]], "relaxed_in": "r²SCAN+rVV10", "starting_structure": "a measured one from the Crystallography Open Database"}, "values": {"filled_shells": {"C 2p": {"electrons_per_atom": 2.6, "centre_eV": -5.27, "lower_mark_eV": -9.2, "upper_mark_eV": -1.5}, "H 1s": {"electrons_per_atom": 0.6, "centre_eV": -6.32, "lower_mark_eV": -10.3, "upper_mark_eV": -3.2}, "O 2p": {"electrons_per_atom": 4.6, "centre_eV": -4.26, "lower_mark_eV": -8.4, "upper_mark_eV": -1.6}, "N 2p": {"electrons_per_atom": 3.6, "centre_eV": -6.17, "lower_mark_eV": -9.9, "upper_mark_eV": -1.7}}, "shares_within_0.3_eV_of_the_valence_band_top_percent": {"C 2p": 79, "N 2p": 16, "O 2p": 2, "H 1s": 2, "the rest": 1}, "shares_within_0.3_eV_of_the_conduction_band_bottom_percent": {"C 2p": 59, "N 2p": 21, "O 2p": 16, "the rest": 3}, "shares_of_the_highest_filled_state_percent": {"C 2p": 81, "N 2p": 14, "H 1s": 2, "O 2p": 1, "the rest": 1}, "shares_of_the_lowest_empty_state_percent": {"C 2p": 58, "N 2p": 21, "O 2p": 17, "H 1s": 1, "the rest": 4}}, "ground_state": {"method": "r²SCAN+rVV10", "program": "our DFT code", "energy_above_hull_meV_per_atom": 160, "magnetic_order": "none"}, "notes_on_the_results": {"notes": ["What a shell has below the lowest energy that is counted, as in the 2s bands of N, O and F, is left out, so its count can be short. That limit may run through a band here, so the marks and centres of H 1s may depend on it.", "The remaining notes are on the crystal's structure and ground state.", "Its volume ends 6% smaller than in the measured structure from which it began. The calculation leaves out thermal and zero-point expansion."]}, "run_times": {"this_property": ["Our DFT code, r²SCAN+rVV10 single point with density of states (53 atoms, 48 k-points, 432-point k-mesh for the density of states): 5.0 min on 16 vCPUs (Intel Xeon)."]}}